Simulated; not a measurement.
{"formula": "Ca5Si2As2", "space_group": "Cmce", "property": "electric field gradients and quadrupole couplings", "method": {"name": "r²SCAN+rVV10", "program": "dft", "known_error": "In our tests on 74 crystals, none a known magnet or with a U, 83 quadrupole couplings lay typically 10% from the measured ones, but small ones can be far off, and in four salts with nearly degenerate d orbitals Fe's Mössbauer splittings were mostly 1.6 to 3 times too large."}, "notes": ["The gradients are for atoms at rest. Vzz is the tensor's principal value of largest size. A coupling is the size of eQVzz/h, for the isotope's tabulated quadrupole moment Q (Stone, IAEA, INDC(NDS)-0833, 2021). A site's number counts its element's sites in the structure's order.", "The gradients are those of the magnetic state, whose order, uneven filling of the orbitals or slight distortion can give a site a gradient or an asymmetry that the structure's symmetry forbids. Where it makes a site's atoms differ, the largest is given. An NQR line leaves out the hyperfine field of that order, which would split it.", "The remaining notes are on the crystal's structure and ground state.", "r²SCAN+rVV10 can choose the wrong magnetic order, or give one to a crystal that really has none."], "caution": "The crystal's structure or ground state is in some doubt; see the notes after the results.", "structure": {"cell": {"a": 15.293, "b": 7.746, "c": 7.763}, "sites": [["Ca", "4a", 0, 0, 0], ["Ca", "16g", 0.1465, 0.1731, 0.3313], ["Si", "8f", 0, 0.1045, 0.6053], ["As", "8d", 0.1962, 0, 0]], "relaxed_in": "r²SCAN+rVV10", "starting_structure": "a calculated one from the Alexandria database"}, "values": {"sites": {"Ca1": {"Vzz_1e21_V_per_m2": -2.7, "asymmetry": 0.02, "isotope": "43Ca", "quadrupole_coupling_size_MHz": 2.66, "highest_NQR_line_MHz": 0.57}, "Ca2": {"Vzz_1e21_V_per_m2": -2.54, "asymmetry": 0.27, "isotope": "43Ca", "quadrupole_coupling_size_MHz": 2.5, "highest_NQR_line_MHz": 0.533}, "Si": {"Vzz_1e21_V_per_m2": -1.28, "asymmetry": 0.29}, "As": {"Vzz_1e21_V_per_m2": 1.66, "asymmetry": 0.44, "Vzz_axis": "along a (towards a neighbouring Ca)", "isotope": "75As", "quadrupole_coupling_size_MHz": 12.5, "highest_NQR_line_MHz": 6.46}}}, "ground_state": {"method": "r²SCAN+rVV10", "program": "dft", "energy_above_hull_meV_per_atom": 75, "magnetic_order": "antiferromagnetic"}, "notes_on_the_results": {"notes": ["By Löwdin's projections, As's p orbital along the axis of Vzz holds 1.41 electrons, and the two across it 1.42 each on average. These counts move charge from anions to cations, so they compare only between sites with like neighbours, and to about 0.03 electron. In our tests an imbalance of under 0.2 electron followed the gradient poorly.", "The remaining notes are on the crystal's structure and ground state.", "In r²SCAN+rVV10, a gap as narrow as this crystal's is often half the real one, or less."]}, "run_times": {"this_property": ["r²SCAN+rVV10 single point with electric field gradients (36 atoms, 100 k-points, spin-polarised): 4.1 min on 16 vCPUs (Intel Xeon).", "r²SCAN+rVV10 single point (36 atoms, 100 k-points, spin-polarised): 3.9 min on 16 vCPUs (Intel Xeon).", "Together these used 2.1 vCPU-hours."]}}